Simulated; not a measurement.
{"formula": "HoHO", "space_group": "F-43m", "property": "Seebeck coefficient against doping and temperature", "of": {"carriers": "holes"}, "method": {"name": "Boltzmann equation at a constant relaxation time, on HSE06's bands without spin–orbit coupling, as our own script fitted them to its levels and r²SCAN's", "program": "Our DFT code and BoltzTraP2 26.3.1", "known_error": "In our only tests with gaps over 1 eV in r²SCAN, on three oxides and TiCoSb, whose gaps reach 2.2 eV, it fell short of all 14 measured coefficients, typically by a third. Those tests were with spin–orbit coupling."}, "notes": ["BoltzTraP2 interpolated the bands from 299 k-points that symmetry leaves distinct, and misses further points near the edges by about 1 meV.", "Each mass is that of one parabolic band with as many holes and the same conductivity or Seebeck coefficient.", "While one sign of carrier conducts, the coefficient depends on how the relaxation time changes with energy, and not on its length. The second set of values has scattering in proportion to the density of states, which in doped crystals missed measurements by more, nearly always falling short, and sometimes had the wrong sign.", "Doping only moves the Fermi level in the static crystal's bands, which is crude at 10²¹ per cm³. Phonon drag and polarons are left out, and whether the crystal can be so doped or so heated isn't calculated.", "The remaining notes are on the crystal's structure and ground state.", "Ho is calculated as trivalent, with its 4f electrons held in the core, so their moment and levels are left out. Its PAW file is pslibrary's, regenerated with an added f projector that was set by agreement with VASP.", "The gap in r²SCAN is usually too narrow, but the 4f levels that are left out, above all Pr's and Tb's, can really lie inside a wide gap, and make the real one narrower still."], "caution": "Some of these results are doubtful; see the notes after them.", "structure": {"cell": {"a": 5.232}, "sites": [["Ho", "4a", 0, 0, 0], ["O", "4c", 0.25, 0.25, 0.25], ["H", "4d", 0.75, 0.75, 0.75]], "relaxed_in": "r²SCAN", "starting_structure": "a calculated one from the Open Quantum Materials Database"}, "values": {"net_doping_per_cm3": [1e+18, 1e+19, 1e+20, 1e+21], "seebeck_coefficient_microvolt_per_K": {"300 K": [756, 558, 361, 179], "600 K": [841, 643, 445, 249], "900 K": [877, 679, 480, 282]}, "seebeck_coefficient_with_scattering_by_density_of_states_microvolt_per_K": {"300 K": [695, 498, 303, 135], "600 K": [810, 612, 414, 228], "900 K": [867, 669, 471, 278]}, "conductivity_over_relaxation_time_1e18_per_ohm_m_s": {"300 K": [0.02, 0.2, 2.0, 20], "600 K": [0.02, 0.2, 2.0, 20], "900 K": [0.02, 0.2, 2.0, 20]}, "fermi_level_below_the_valence_band_top_eV": {"300 K": [-0.16, -0.1, -0.04, 0.04], "600 K": [-0.37, -0.25, -0.13, 0.0], "900 K": [-0.61, -0.43, -0.25, -0.06]}, "conductivity_mass_in_electron_masses": {"300 K": [1.4, 1.4, 1.4, 1.4], "600 K": [1.4, 1.4, 1.4, 1.4], "900 K": [1.4, 1.4, 1.4, 1.4]}, "seebeck_mass_in_electron_masses": {"300 K": [7.6, 7.7, 7.7, 8.0], "600 K": [7.4, 7.4, 7.4, 7.3], "900 K": [6.5, 6.5, 6.5, 6.3]}, "highest_power_factor_over_relaxation_time_1e10_W_per_m_K2_s": {"300 K": 64, "600 K": 130, "900 K": 160}, "doping_at_that_power_factor_per_cm3": {"300 K": 1e+21, "600 K": 1e+21, "900 K": 1e+21}, "seebeck_coefficient_at_that_power_factor_microvolt_per_K": {"300 K": 179, "600 K": 249, "900 K": 282}, "gap_of_these_bands_eV": 4.99}, "ground_state": {"method": "r²SCAN", "program": "our DFT code", "energy_above_hull_meV_per_atom": 0, "magnetic_order_without_4f_moments": "none"}, "notes_on_the_results": {"notes": ["The bands are r²SCAN's, corrected by a fit to HSE06's own levels at 58 k-points. Near the edges the fit misses a point that is left out of it by about 1 meV, on average.", "The bands have a gap of 4.99 eV, against a gap of 4.20 eV in r²SCAN. The 4f electrons of Ho are held in the core. That leaves out their moments, which would scatter the carriers, and their levels, which may lie in the gap and trap them.", "Within 0.3 eV of their top, the valence bands have maxima at a point near k = (0.38, 0.38, 0.38) (8 valleys). Here k is in the reciprocal axes of the conventional cell. Valleys with a barrier of under 15 meV between them count as one.", "These bands leave out spin–orbit coupling, which our DFT code can't give with the PAW files that we made to hold 4f in the core. It would change the coefficient wherever it splits or moves a band's edge. In VASP's r²SCAN, the bands have a gap of 4.20 eV with it, and a gap of 4.21 eV without.", "The highest power factor is sought among the dopings of 10¹⁷ to 10²¹ per cm³ that give the coefficient the carriers' own sign, and leave the Fermi level within 0.5 eV of the gap. At 300, 600 and 900 K it is still rising at one of those limits."]}, "run_times": {"this_property": ["Our DFT code, r²SCAN single point with band energies, 5 runs (3 atoms, 6×6×6 k-mesh): from 4 s (bands at 4 k-points) to 7 s (bands at 151 k-points) on 4 vCPUs (AMD EPYC), summing to 28 s.", "Gaussian-process model of a hybrid's correction to the bands, 3 runs: 2 s each on 4 vCPUs (AMD EPYC), summing to 6 s.", "Our DFT code, HSE06 single point with band energies, 2 runs (3 atoms, 5×5×5 k-mesh, light settings): 25 s (bands at 20 k-points) and 84 s (bands at 28 k-points) on 16 vCPUs (AMD EPYC).", "BoltzTraP2, band interpolation and Boltzmann transport (3 atoms, 2 bands, 299 irreducible k-points): 8 s on 4 vCPUs (AMD EPYC).", "BoltzTraP2, band interpolation and search for valleys (3 atoms, 2 bands, 299 irreducible k-points): 6 s on 4 vCPUs (AMD EPYC).", "Together these used 32 vCPU-minutes."]}}